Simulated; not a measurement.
{"formula": "Y2Ga2Al3", "space_group": "C2/m", "property": "relaxed structure and formation energy", "method": {"name": "r²SCAN", "program": "dft", "known_error": "On alloys and other crystals with few anions or none in our tests, it missed measured formation enthalpies by 0.05 eV per atom and volumes by 1.5% on average. Its competing phases and elements may have used any of our builds. Put on one zero, their energies agreed within 0.13 meV per atom in nine of ten, but about one magnetic run in fifty ended in another state."}, "notes": ["A learned potential took the relaxation's first steps, and DFT finished it. No distortion of lower symmetry was looked for, except any that an order of spins or orbitals brings, so the crystal may be unstable against one.", "The hull is built from a list of measured and predicted phases of these elements, in the same method. Most of those were relaxed by a learned potential and then loosely by DFT, which in a few left the potential's cell as it was.", "In our tests the cohesive energies of 22 transition metals missed by 0.4 eV per atom on average, and a compound carries its elements' errors in proportion.", "The states at the Fermi level are averaged over about 0.1 eV.", "A label such as Al1 counts that element's sites, in the structure's order.", "The formation energy is relative to hcp Y (ferromagnetic in r²SCAN, unlike the real metal; the moments lower that metal by about 40 meV per Y atom), α-Ga and fcc Al.", "Our list of phases has no other structure of this formula, so none was compared."], "values": {"formation_energy_eV_per_atom": -0.539, "energy_above_hull_meV_per_atom": 60, "cohesive_energy_eV_per_atom": 4.07, "band_gap_eV": 0.0, "states_at_fermi_level_per_eV_per_atom": 0.4, "unenhanced_sommerfeld_coefficient_mJ_per_K2_per_mol_of_atoms": 0.94, "density_g_per_cm3": 4.73, "volume_Å3_per_atom": 19.97, "magnetic_order": "none", "dimensions_of_bonding": 3, "is_polar": false, "nearest_neighbours_Å": {"Ga–Ga": 2.5, "Ga–Al": 2.62, "Y–Ga": 2.97}, "neighbours": {"Y": "5 Ga (1 at 2.97, 2 at 3.02 and 2 at 3.07 Å), 7 Al at 3.08 to 3.46 Å and 1 Y at 3.67 Å", "Ga": "1 Ga at 2.50 Å, 3 Al (2 at 2.62 and 1 at 2.64 Å) and 5 Y (1 at 2.97, 2 at 3.02 and 2 at 3.07 Å)", "Al1": "2 Ga at 2.64 Å (180° apart), 4 Y at 3.08 Å and 6 Al (2 at 3.13 and 4 at 3.16 Å) [distorted cuboctahedron]", "Al2": "2 Ga at 2.62 Å, 5 Al (2 at 2.83, 1 at 3.13 and 2 at 3.16 Å) and 5 Y at 3.24 to 3.46 Å"}, "lowest_mixture_of_other_formulas": [{"formula": "YAl3", "space_group": "P6_3/mmc", "share_of_atoms": 0.571, "formation_energy_eV_per_atom": -0.468, "structure_is_from": "the Materials Project"}, {"formula": "YGa2", "space_group": "P6/mmm", "share_of_atoms": 0.429, "formation_energy_eV_per_atom": -0.773, "structure_is_from": "the Materials Project"}], "energy_above_that_mixture_meV_per_atom": 60}, "structure": {"cell": {"a": 10.443, "b": 4.159, "c": 6.55, "beta": 100.65}, "sites": [["Y", "4i", 0.38, 0, 0.6722], ["Ga", "4i", 0.0931, 0, 0.651], ["Al", "2a", 0, 0, 0], ["Al", "4i", 0.3036, 0, 0.1357]], "relaxed_in": "r²SCAN", "before_relaxation": {"source": "a calculated one from the Alexandria database", "space_group": "C2/m", "cell": {"a": 10.474, "b": 4.183, "c": 6.593, "beta": 100.59}, "sites": [["Y", "4i", 0.3811, 0, 0.6747], ["Ga", "4i", 0.095, 0, 0.6491], ["Al", "2a", 0, 0, 0], ["Al", "4i", 0.3016, 0, 0.1344]]}}, "notes_on_the_results": {"notes": ["No lower state came from starting with parallel or opposed spins."]}, "run_times": {"relaxation_and_ground_state": ["The learned potential PET-MAD, first guess at the structure, which DFT may not use (7 atoms): 13 s on 4 vCPUs (AMD EPYC).", "r²SCAN single point, 6 runs (7 atoms): from 8 s (288 k-points, light settings) to 29 s (288 k-points, spin-polarised, light settings) on 4 vCPUs (AMD EPYC), summing to 1.8 min.", "r²SCAN single point, 5 runs: from 6 s (7 atoms, 672 k-points) to 11 s (14 atoms, 144 k-points, spin-polarised, light settings) on 16 vCPUs (AMD EPYC), summing to 44 s.", "r²SCAN relaxation, 2 runs (7 atoms): 9 s (288 k-points, 5 steps) and 10 s (672 k-points, 3 steps) on 16 vCPUs (AMD EPYC).", "r²SCAN single point with band energies (7 atoms, 360 k-points, bands at 432 k-points): 12 s on 16 vCPUs (AMD EPYC).", "Together these used 28 vCPU-minutes."]}}